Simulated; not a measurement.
{"formula": "FeCr2O4", "space_group": "I4_1/amd", "property": "magnetic ordering temperature, exchange couplings and magnons", "method": {"name": "r²SCAN linear response, with a classical Monte Carlo", "program": "The DFT code and UppASD 6.0.2"}, "notes": ["These values belong to the calculated collinear order, which may well not be the real one, and another order would have others.", "The spins are turned slightly, with all the electrons free to relax, and the energy is mapped on E = −Σ J e·e over pairs of unit vectors, so a positive J favours parallel spins.", "The response leaves out the U with which the crystal was relaxed.", "The model leaves out anisotropy, which can hold a collinear order against a small gain.", "The Curie–Weiss temperature is much rougher than an ordering temperature, and can have the wrong sign where couplings compete.", "A coupling's neighbours are the number of such pairs that an atom of its first site has, on average.", "The remaining notes are on the crystal's structure and ground state.", "In our tests on oxides, the gap in r²SCAN with a U missed measured ones by 0.5 eV on average, and was about as often too wide as too narrow.", "r²SCAN+U can choose the wrong magnetic order, or give one to a crystal that really has none.", "With a U, an order of the d orbitals can distort a crystal far more than it really does."], "caution": "Some of these results are doubtful; see the notes after them.", "values": {"curie_temperature_K": null, "mean_field_temperature_K": null, "curie_weiss_temperature_K": -323, "model_keeps_the_order": false, "magnon_bandwidth_meV": null, "mean_spins_with_what_they_induce_μB": {"Fe": 3.89, "Cr": 2.94}, "chief_couplings": [{"pair": "Cr–Cr", "distance_Å": 2.95, "neighbours": 2, "spins": "parallel", "J_meV": -9.3}, {"pair": "Cr–Cr", "distance_Å": 2.98, "neighbours": 4, "spins": "parallel", "J_meV": -4.3}, {"pair": "Cr–Cr", "distance_Å": 5.12, "neighbours": 8, "spins": "parallel", "J_meV": 0.27}, {"pair": "Fe–Cr", "distance_Å": 3.46, "neighbours": 8, "spins": "opposed", "J_meV": -9.3}, {"pair": "Fe–Cr", "distance_Å": 3.52, "neighbours": 4, "spins": "opposed", "J_meV": -2.9}, {"pair": "Fe–Fe", "distance_Å": 3.64, "neighbours": 4, "spins": "parallel", "J_meV": -2.0}]}, "measured": ["The measured magnetic order is ferrimagnetic, in a conical pattern (quoted by Kassem et al., arXiv:2305.17856, 2023).", "A real order can be non-collinear, or repeat over a longer distance than any of the few arrangements that are calculated.", "Measured on FeCr2O4 (spinel, Fd-3m): Curie-Weiss temperature -400 K."], "structure": {"origin_choice": 2, "cell": {"a": 5.895, "c": 8.522}, "sites": [["Fe", "4a", 0, 0.75, 0.125], ["Cr", "8d", 0, 0, 0.5], ["O", "16h", 0, 0.0228, 0.2658]], "relaxed_in": "r²SCAN+U (U = 2.5 eV on Fe and 1 eV on Cr)", "starting_structure": "a measured one from the Crystallography Open Database"}, "ground_state": {"method": "r²SCAN+U", "program": "dft", "energy_above_hull_meV_per_atom": 0, "magnetic_order": "ferrimagnetic"}, "notes_on_the_results": {"notes": ["In this calculation it is an insulator.", "All of one atom's couplings add up to: Fe +80.7, Cr +9.80 meV. In such a sum each counts as positive where it favours this order. The model fades them out between 7 and 14 Å, and each sum is of the faded ones, though the chief couplings are given whole. In the model, parallel spins lie 59 meV per spin above this order, with the structure held.", "Cooled in UppASD, the model ends in a spiral or canted state, 0.94 meV per spin below this order. That gain is 5.3% of the cooled state's energy. In that state the Cr–Cr pairs at 2.95 Å that are parallel in this order have a mean cosine of +0.26, and the Fe–Cr pairs at 3.46 Å that are opposed in this order have a mean cosine of −0.79.", "In a classical Monte Carlo (UppASD) the cooled state orders at 102 K, against 166 K in mean field. Since that state isn't the collinear order that was calculated, neither of its temperatures is given as a value. Couplings from small turns may not hold so far from the calculated order, so they suggest only that turning some spins would lower it. In a ferrimagnet the Curie–Weiss temperature describes only the susceptibility far above the transition, and says little about the transition itself.", "The response is on a k-mesh of 216 points, with a smearing of 0.05 eV.", "With the same couplings, quantum spins that all had one S would have mean-field and Curie–Weiss temperatures (S + 1)/S times as large as these classical ones. But the model's moments differ in size, and if the real spins do too, no such factor holds.", "For Cr, Mn, Fe and Ni, r²SCAN's couplings are usually too strong (judging by Alaei et al., arXiv:2504.15764). Classical spins order too low, which partly hides that in the temperature.", "The remaining notes are on the crystal's structure and ground state.", "The crystal's relaxation began in space group Fd-3m with 14 atoms in the primitive cell, and didn't keep that symmetry.", "Learned potentials relaxed some other structures of this formula and put them higher, and DFT didn't calculate them, so one may still be lower.", "The lowest calculated mixture of competing phases rests on the fitted energy of Fe, with which that metal's compounds are usually off by 0.1 eV for each of its atoms, and seldom by over 0.3. Alloys and other metal-rich compounds of Fe are left out in r²SCAN+U, and one of them might lower the mixture."]}, "run_times": {"this_property": ["r²SCAN single point (14 atoms, 5×5×5 k-mesh, spin-polarised, light settings): 14 s on 4 vCPUs (AMD EPYC).", "r²SCAN single point with exchange couplings (14 atoms, 6×6×6 k-mesh, spin-polarised): 9.7 min on 16 vCPUs (Intel Xeon).", "UppASD, classical Heisenberg Monte Carlo temperature scan with the model's ground state (6 spins and 1,434 couplings per cell, supercells of some thousands of spins): 5.2 min on 2 vCPUs (AMD EPYC).", "Together these used 2.8 vCPU-hours."]}}